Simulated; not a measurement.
{"formula": "Pd12InGa3", "space_group": "P4/mmm", "property": "relaxed structure and formation energy", "method": {"name": "r²SCAN", "program": "dft", "known_error": "On alloys and other crystals with few anions or none in our tests, it missed measured formation enthalpies by 0.05 eV per atom and volumes by 1.5% on average. Its competing phases and elements may have used any of our builds. Put on one zero, their energies agreed within 0.13 meV per atom in nine of ten, but about one magnetic run in fifty ended in another state."}, "notes": ["A learned potential took the relaxation's first steps, and DFT finished it. No distortion of lower symmetry was looked for, except any that an order of spins or orbitals brings, so the crystal may be unstable against one.", "The hull is built from a list of measured and predicted phases of these elements, in the same method. Most of those were relaxed by a learned potential and then loosely by DFT, which in a few left the potential's cell as it was.", "In our tests the cohesive energies of 22 transition metals missed by 0.4 eV per atom on average, and a compound carries its elements' errors in proportion.", "The states at the Fermi level are averaged over about 0.1 eV.", "A label such as Pd1 counts that element's sites, in the structure's order.", "The formation energy is relative to fcc Pd (ferromagnetic in r²SCAN, unlike the real metal; the moments lower that metal by about 10 meV per Pd atom), tetragonal In and α-Ga.", "Our list of phases has no other structure of this formula, so none was compared."], "values": {"formation_energy_eV_per_atom": -0.45, "energy_above_hull_meV_per_atom": 56, "cohesive_energy_eV_per_atom": 4.21, "band_gap_eV": 0.0, "states_at_fermi_level_per_eV_per_atom": 0.78, "unenhanced_sommerfeld_coefficient_mJ_per_K2_per_mol_of_atoms": 1.83, "density_g_per_cm3": 11.08, "volume_Å3_per_atom": 14.99, "magnetic_order": "none", "dimensions_of_bonding": 3, "is_polar": false, "nearest_neighbours_Å": {"Pd–Ga": 2.73, "Pd–Pd": 2.73, "Pd–In": 2.78}, "neighbours": {"Pd1": "4 In at 2.78 Å and 8 Pd at 2.85 Å [cuboctahedron]", "Pd2, Pd3 and Pd5": "8 Pd at 2.73 to 2.78 Å and 4 Ga at 2.74 to 2.78 Å [cuboctahedron]", "Pd4": "2 Ga at 2.73 Å, 8 Pd (2 at 2.73, 4 at 2.78 and 2 at 2.85 Å) and 2 In at 2.85 Å [cuboctahedron]", "In": "12 Pd (4 at 2.78 and 8 at 2.85 Å) [cuboctahedron]", "Ga1 and Ga2": "12 Pd at 2.73 to 2.78 Å [cuboctahedron]"}, "shortest_distances_of_other_pairs_Å": {"Ga–Ga": 3.81, "In–In": 3.93, "In–Ga": 3.96}, "lowest_mixture_of_other_formulas": [{"formula": "Pd13Ga5", "space_group": "C2/m", "share_of_atoms": 0.656, "formation_energy_eV_per_atom": -0.558, "structure_is_from": "the Materials Project"}, {"formula": "Pd4In", "space_group": "I4/m", "share_of_atoms": 0.312, "formation_energy_eV_per_atom": -0.414, "structure_is_from": "our own calculations"}, {"formula": "Pd5Ga", "space_group": "Pnma", "share_of_atoms": 0.031, "formation_energy_eV_per_atom": -0.351, "structure_is_by_analogy": true}], "energy_above_that_mixture_meV_per_atom": 56}, "structure": {"cell": {"a": 3.93, "c": 15.531}, "sites": [["Pd", "1a", 0, 0, 0], ["Pd", "1b", 0, 0, 0.5], ["Pd", "2g", 0, 0, 0.2551], ["Pd", "4i", 0, 0.5, 0.1327], ["Pd", "4i", 0, 0.5, 0.3775], ["In", "1c", 0.5, 0.5, 0], ["Ga", "1d", 0.5, 0.5, 0.5], ["Ga", "2h", 0.5, 0.5, 0.2547]], "relaxed_in": "r²SCAN", "before_relaxation": {"source": "a calculated one from the Alexandria database", "space_group": "P4/mmm", "cell": {"a": 3.974, "c": 15.635}, "sites": [["Pd", "1a", 0, 0, 0], ["Pd", "1b", 0, 0, 0.5], ["Pd", "2g", 0, 0, 0.2549], ["Pd", "4i", 0, 0.5, 0.1325], ["Pd", "4i", 0, 0.5, 0.3773], ["In", "1c", 0.5, 0.5, 0], ["Ga", "1d", 0.5, 0.5, 0.5], ["Ga", "2h", 0.5, 0.5, 0.2544]]}}, "notes_on_the_results": {"notes": ["No lower state came from starting with parallel or opposed spins."]}, "run_times": {"relaxation_and_ground_state": ["The learned potential PET-MAD, first guess at the structure, which DFT may not use (16 atoms): 18 s on 4 vCPUs (AMD EPYC).", "r²SCAN single point, 2 runs (16 atoms): 21 s (32 k-points, spin-polarised) and 26 s (243 k-points, light settings) on 4 vCPUs (Intel Xeon).", "r²SCAN single point, 22 runs (16 atoms): from 10 s to 33 s (both of those: 243 k-points, spin-polarised, light settings) on 16 vCPUs (Intel Xeon), summing to 7.0 min.", "r²SCAN relaxation (16 atoms, 196 k-points, 5 steps): 25 s on 16 vCPUs (Intel Xeon).", "r²SCAN single point with band energies (16 atoms, 196 k-points, bands at 111 k-points): 19 s on 16 vCPUs (Intel Xeon).", "Together these used 2.1 vCPU-hours."]}}